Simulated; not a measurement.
{"formula": "AgCdCl6", "space_group": "P-1", "property": "band gap", "method": {"name": "HSE06, without phonons or spin–orbit coupling", "program": "dft", "known_error": "We have no test on such magnets, and in our tests on 44 magnetic insulators of 3d metals HSE06 missed the measured gap by 0.7 eV on average."}, "notes": ["Whether the gap is direct is judged in the zone of the magnetic cell, which is twice as large as the crystal's primitive cell and folds its bands.", "The remaining notes are on the crystal's structure and ground state.", "r²SCAN+rVV10 can choose the wrong magnetic order, or give one to a crystal that really has none."], "values": {"band_gap_eV": 1.55, "gap_type": "indirect, but nearly direct", "least_direct_gap_eV": 1.57, "sizes_of_the_largest_moments_within_atomic_spheres_μB": {"Ag": 0.42, "Cl": 0.13}}, "structure": {"cell": {"a": 3.887, "b": 6.517, "c": 8.807, "alpha": 103.73, "beta": 90.56, "gamma": 93.42}, "sites": [["Ag", "1a", 0, 0, 0], ["Cd", "1e", 0.5, 0.5, 0], ["Cl", "2i", 0.0033, 0.6316, 0.8389], ["Cl", "2i", 0.4143, 0.1204, 0.8248], ["Cl", "2i", 0.4543, 0.3569, 0.5199]], "relaxed_in": "r²SCAN+rVV10", "starting_structure": "a calculated one from the Alexandria database"}, "ground_state": {"method": "r²SCAN+rVV10", "program": "dft", "energy_above_hull_meV_per_atom": 36, "band_gap_eV": 0.6, "magnetic_order": "antiferromagnetic"}, "run_times": {"this_property": ["HSE06 single point with band energies (16 atoms, 24 k-points, bands at 4 k-points, spin-polarised): 36 s on 32 vCPUs (AMD EPYC)."]}}